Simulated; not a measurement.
{"molecule": "Zr(SiH3)Cl3", "what": "The cross section and rate for the ionisation of trichloro(silyl)zirconium by electrons, with its polarisability, in the gas", "formula": "H3Cl3SiZr", "ligands": {"SiH3": "silyl"}, "about": "Each species is calculated as one molecule in vacuum, in its lowest form found. Molecules are chosen to fill series, and some have never been made.", "series": ["The ions of M(SiH3)Cl3, in the gas", "The ions of ZrCl3X, in the gas", "The ions of Zr(SiH3)X3, in the gas", "The ions of Zr(SiH3)₄₋ₙClₙ, in the gas"], "method": {"structure": "The lowest form found of the neutral, a singlet, from starts that the learned potential OrbMol-v2 proposed. It was relaxed in ωB97X-D3(BJ), in PySCF.", "cross_section": "The binary-encounter-Bethe (BEB) model of Kim and Rudd (Phys. Rev. A 50, 3954), a formula with no fitted constant, on the binding and kinetic energies of Hartree–Fock orbitals from PySCF 2.15.1. Those are in def2-TZVP. The level with the largest share (98%) of the orbital that ωB97X-D3(BJ)'s ion lacks is moved to ωB97M-V's vertical ionisation energy, as is any that lies above that, and the others keep Hartree–Fock's energies, which are often too deep. The rates depend strongly on those levels, so they're rougher than the peak. It's the total over all the ions that a collision gives, but leaves out excitation followed by autoionisation. Orbitals of like energies are listed together. Atoms beyond Ne have that basis uncontracted, and SBKJC core potentials, after Huo and Kim (Chem. Phys. Lett. 319, 576). Ionisation from those cores is left out.", "on_G₀W₀'s_levels": "The same sum, on ωB97X-D3(BJ)'s orbitals in that basis, with their binding energies from PySCF's G₀W₀ (density-fitted, by analytic continuation), and with no level moved. Each estimates a band of the photoelectron spectrum, without spin–orbit coupling, though beyond about 20 eV a real band often breaks up into satellites. Levels that DFT puts deeper than 40 eV only keep DFT's energies, and are marked so. A level's make-up is Löwdin's, in the free atoms' orbitals.", "dipole_and_polarisability": "ωB97M-V without its VV10 term, in PySCF, with all electrons in x2c-TZVPPall and diffuse functions. The polarisability is the electronic part alone, from the dipole in small static fields."}, "checks_against_measurements": ["On 1 measured peak cross section of a transition metal's compound, BEB on Hartree–Fock's levels is off by 0.30 Å² (2.0%), but that is too few to judge. BEB on G₀W₀'s levels is off by 9.7%.", "The rates, and the cross sections away from the peak, aren't checked.", "On 23 measured first photoelectron bands of transition metals' compounds (mostly closed shells), G₀W₀ is off by a mean of 0.25 eV (2.6%) and at most 0.7 eV, which passes the limit of 5% that was set beforehand. Their deeper levels aren't checked.", "On 16 measured polarisabilities (of hydrides, halides, three metallocenes and OsO4), ωB97M-V is off by a mean of 0.31 Å³ (3.6%), which passes the limit of 6% that was set beforehand, as do its trends. It had no case like this one, so this counts as unchecked."], "vertical_ionisation_energy_eV": {"ωB97M-V": 9.66, "PBE0-D3(BJ)": 9.46, "r²SCAN-D4": 9.34, "B2GP-PLYP-D3(BJ)": 9.51, "CCSD(T)": 9.61}, "Hartree–Fock_orbitals_[binding_eV,kinetic_eV,electrons]": [[10.4, 19.4, 2, "moved to the ionisation energy"], [13.0, 23.5, 2], [13.1, 18.8, 4], [13.5, 19.0, 4], [13.5, 22.1, 2], [13.8, 21.9, 4], [14.6, 25.9, 4], [14.9, 24.3, 2], [19.5, 9.0, 2], [29.6, 16.2, 6], [43.7, 40.4, 6], [71.1, 27.8, 2]], "BEB_cross_section_Å²": {"10 eV": 0.0636, "12 eV": 0.45, "15 eV": 2.05, "20 eV": 6.51, "30 eV": 12.2, "50 eV": 16.3, "70 eV": 16.9, "100 eV": 16.2, "200 eV": 12.5, "500 eV": 7.13, "1000 eV": 4.28}, "its_peak": {"eV": 68, "Å²": 16.9}, "BEB_rate_coefficient_for_Maxwellian_electrons_m³_per_s": {"kT = 2 eV": {"value": 3.3e-16, "with_the_methods'_highest_and_lowest_ionisation_energies": [3.3e-16, 3.8e-16]}, "kT = 3 eV": {"value": 3.1e-15, "with_the_methods'_highest_and_lowest_ionisation_energies": [3.1e-15, 3.3e-15]}, "kT = 5 eV": {"value": 2.2e-14, "with_the_methods'_highest_and_lowest_ionisation_energies": [2.2e-14, 2.3e-14]}, "kT = 10 eV": {"value": 1.2e-13, "with_the_methods'_highest_and_lowest_ionisation_energies": [1.2e-13, 1.2e-13]}}, "on_G₀W₀'s_levels": {"G₀W₀_levels_[binding_eV,kinetic_eV,electrons,make-up]": [[9.7, 19.8, 2, "49% Si 3p, 27% Zr 4d"], [12.2, 23.8, 2, "100% Cl 3p"], [12.3, 18.9, 4, "44% Cl 3p, 34% H 1s"], [12.6, 22.4, 2, "94% Cl 3p"], [12.7, 19.8, 4, "61% Cl 3p"], [12.9, 22.1, 4, "78% Cl 3p"], [13.5, 26.1, 4, "78% Cl 3p"], [13.8, 24.5, 2, "85% Cl 3p"], [17.7, 9.0, 2, "51% Si 3s, 42% H 1s"], [24.8, 16.2, 6, "89% Cl 3s"], [38.5, 40.4, 6, "97% Zr 4p"], [62.7, 27.9, 2, "97% Zr 4s", "DFT's"]], "BEB_cross_section_Å²": {"10 eV": 0.0527, "12 eV": 0.43, "15 eV": 3.09, "20 eV": 8.1, "30 eV": 14.3, "50 eV": 18.6, "70 eV": 19.1, "100 eV": 18.1, "200 eV": 13.8, "500 eV": 7.83, "1000 eV": 4.68}, "its_peak": {"eV": 66, "Å²": 19.1}, "BEB_rate_coefficient_for_Maxwellian_electrons_m³_per_s": {"kT = 2 eV": 4.3e-16, "kT = 3 eV": 4e-15, "kT = 5 eV": 2.7e-14, "kT = 10 eV": 1.4e-13}, "agreement": "Its first level, at 9.71 eV, is 1% above ωB97M-V's vertical ionisation energy. Its peak is 13% above that on Hartree–Fock's levels, and its rate at kT = 3 eV is 29% above theirs."}, "in_ωB97M-V": {"dipole_moment_D": 0.52, "mean_polarisability_Å³": 17.6}, "atoms_in_ωB97X-D3(BJ)_Å": "Zr 0.000 0.000 0.000; Si 0.365 -1.972 -1.787; H -0.879 -2.220 -2.566; H 0.744 -3.238 -1.103; H 1.449 -1.619 -2.744; Cl -0.550 1.808 -1.337; Cl 2.065 0.119 1.037; Cl -1.721 -0.807 1.319", "run_times": ["ωB97X-D3(BJ) relaxations of a neutral species, with its vibrations, and its single points in four functionals and with spin–orbit coupling, and its ions at that structure, its Hartree–Fock orbitals and its dipole in small fields, in PySCF (8 atoms): 493 s on 8 vCPUs (AMD EPYC).", "ωB97X-D3(BJ) single points of a neutral and its cation, with the neutral's Hartree–Fock orbitals and G0W0 levels, in PySCF (8 atoms): 119 s on 4 vCPUs (Intel Xeon)."]}